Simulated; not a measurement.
{"formula": "AuTaS2", "space_group": "P-6m2", "property": "phonon spectrum", "method": {"name": "harmonic phonons by finite displacements in r²SCAN", "program": "The DFT code for the forces and phonopy 4.13 for the interpolation, with our own scripts for the force constants and sums", "known_error": "In our tests on crystals that r²SCAN makes metals without moments, the entropy at 298 K was typically 2% from the measured one and at worst 13% too low (13 crystals), the highest optical frequency at Γ, without any longitudinal shift, typically 4% and at worst 14% (14), and the zone's boundary wasn't tested."}, "notes": ["The force constants are from frozen waves at 8 distinct wavevectors, on a superlattice that is at least 11 Å across.", "The electrons are smeared by 0.15 eV, which weakens any anomaly that comes from the Fermi surface.", "The sums over the modes are given whether or not the crystal survives to each temperature, and leave out anharmonicity, thermal expansion and the electrons' part.", "The k-points can move a metal's low modes far: in our tests a denser mesh raised one by half in one metal, and made a large imaginary one real in another.", "An instability that the Fermi surface causes between the calculated wavevectors could be missed, as could a weak one to a uniform strain.", "The Debye temperature is that of a Debye spectrum with the same mean frequency, and can lie far from the usual one, which rests on the sound waves.", "The dispersion's lines are in the reciprocal axes of the conventional cell, and run from Γ up to the wave that doubles the primitive cell. A point with * is interpolated, which is least sure for the lowest branches, and can make a real mode imaginary.", "The values leave out spin–orbit coupling."], "caution": "Some of these results are doubtful; see the notes after them.", "structure": {"cell": {"a": 3.328, "c": 7.744}, "sites": [["Au", "1a", 0, 0, 0], ["Ta", "1d", "1/3", "2/3", 0.5], ["S", "2g", 0, 0, 0.301]], "relaxed_in": "r²SCAN", "starting_structure": "a calculated one, made by putting other elements into a structure from the Materials Project or the Crystallography Open Database and relaxing it with the learned potential PET-OMat"}, "values": {"has_imaginary_modes": false, "highest_frequency_cm-1": 460, "optical_frequencies_at_gamma_cm-1": [74, 74, 168, 277, 277, 342, 342, 453, 460], "frequencies_at_zone_boundary_cm-1": {"A": [30, 30, 55, 55, 119, 126, 292, 292, 330, 330, 452, 455], "M": [40, 48, 104, 124, 145, 160, 312, 331, 339, 364, 406, 447], "L": [41, 51, 92, 117, 158, 162, 319, 324, 347, 357, 401, 450]}, "dispersion_cm-1": {"(ζ, 0, 0)": {"ζ = 0": [0, 0, 0, 74, 74, 168, 277, 277, 342, 342, 453, 460], "ζ = 1/8*": [28, 35, 43, 82, 93, 165, 284, 290, 340, 341, 452, 454], "ζ = 1/4*": [45, 46, 64, 105, 131, 161, 297, 314, 336, 345, 432, 454], "ζ = 3/8*": [41, 47, 93, 120, 145, 160, 308, 332, 332, 357, 414, 450], "ζ = 1/2": [40, 48, 104, 124, 145, 160, 312, 331, 339, 364, 406, 447]}, "(ζ, ζ, 0)": {"ζ = 0": [0, 0, 0, 74, 74, 168, 277, 277, 342, 342, 453, 460], "ζ = 1/6": [44, 47, 74, 113, 138, 160, 304, 320, 338, 345, 426, 453], "ζ = 1/4*": [41, 46, 103, 132, 144, 156, 320, 337, 342, 355, 407, 446], "ζ = 1/3": [40, 44, 111, 138, 142, 154, 327, 343, 350, 355, 401, 442], "ζ = 1/2": [40, 48, 104, 124, 145, 160, 312, 331, 339, 364, 406, 447]}, "(0, 0, ζ)": {"ζ = 0": [0, 0, 0, 74, 74, 168, 277, 277, 342, 342, 453, 460], "ζ = 1/8*": [9, 9, 34, 72, 72, 166, 279, 279, 341, 341, 453, 460], "ζ = 1/4*": [18, 18, 66, 66, 67, 157, 284, 284, 337, 337, 452, 458], "ζ = 3/8*": [26, 26, 59, 59, 97, 143, 290, 290, 333, 333, 452, 456], "ζ = 1/2": [30, 30, 55, 55, 119, 126, 292, 292, 330, 330, 452, 455]}}, "density_of_states": {"bin_width_cm-1": 25, "percent_of_modes": [0, 16, 3, 8, 6, 8, 10, 0, 0, 0, 0, 2, 8, 19, 4, 0, 6, 5, 5]}, "mean_frequency_cm-1": 231, "mean_frequency_by_element_cm-1": {"Au": 73, "Ta": 160, "S": 346}, "debye_temperature_of_the_mean_frequency_K": 444, "widest_gap_cm-1": 109, "branch_groups": [{"branches": 6, "range_cm-1": [0, 168], "kinetic_energy_percent": {"Au": 49, "Ta": 43}}, {"branches": 4, "range_cm-1": [277, 364], "kinetic_energy_percent": {"S": 91}}, {"branches": 2, "range_cm-1": [398, 460], "kinetic_energy_percent": {"S": 94}}], "zero_point_energy_meV_per_atom": 43.0, "vibrational_free_energy_meV_per_atom": {"50 K": 42, "100 K": 38, "200 K": 20, "298 K": -7, "600 K": -131, "1000 K": -354}, "vibrational_entropy_J_per_K_mol_atoms": {"50 K": 4.9, "100 K": 11.5, "200 K": 22.5, "298 K": 30.7, "600 K": 46.9, "1000 K": 59.4}, "isochoric_heat_capacity_J_per_K_mol_atoms": {"50 K": 7.0, "100 K": 12.4, "200 K": 19.1, "298 K": 21.9, "600 K": 24.1, "1000 K": 24.6}, "isochoric_specific_heat_at_298_K_J_per_g_K": 0.198, "mean_on_site_force_constant_N_per_m": {"Au": 99, "Ta": 347, "S": 240}, "rms_displacement_along_one_axis_at_298_K_Å": {"Au": 0.117, "Ta": 0.058, "S": 0.068}, "rms_displacement_along_one_axis_at_0_K_Å": {"Au": 0.039, "Ta": 0.027, "S": 0.042}, "rms_displacement_by_axis_at_298_K_Å": {"Au": {"c": 0.064, "perpendicular to c": 0.136}, "Ta": {"c": 0.055, "perpendicular to c": 0.06}, "S": {"c": 0.061, "perpendicular to c": 0.071}}}, "ground_state": {"method": "r²SCAN", "program": "dft", "energy_above_hull_meV_per_atom": 2, "magnetic_order": "none"}, "notes_on_the_results": {"notes": ["The zone's boundary is listed only where a wave doubles the cell. The softest mode there has 75% of its kinetic energy on Ta and 25% on S, and moves the atoms mostly perpendicular to c.", "It's calculated as a metal, without LO–TO splitting, so if the real crystal has a gap, the top of each band of modes may be too low."]}, "run_times": {"this_property": ["r²SCAN single point (4 atoms, 2,400 k-points): 20 s on 4 vCPUs (Intel Xeon).", "r²SCAN single point, 29 runs: from 19 s (4 atoms, 2,400 k-points) to 4.8 min (24 atoms, 400 k-points) on 16 vCPUs, summing to 40 min.", "phonopy, phonon spectrum and thermal properties from given force constants (4 atoms): 2 s on 4 vCPUs (AMD EPYC).", "phonopy, phonon density of states from given force constants (4 atoms): 2 s on 4 vCPUs (AMD EPYC).", "phonopy, phonon dispersion from given force constants (4 atoms): 2 s on 4 vCPUs (AMD EPYC).", "Together these used 11 vCPU-hours."]}}